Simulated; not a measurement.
{"series": "Al(N(CH3)2)3* + RuCl4* → Al(N(CH3)2)3Cl* + RuCl3*, on the clean faces of conductors", "what_changes": "the face", "about": "These values are gathered from the members' own records, and the series may have further members that aren't given here. A pair of members is compared in the methods that have both. The methods disagree on it if two put it in opposite orders, each by more than any stated margin, and it's otherwise too close to tell if one is within that margin. Signs are counted likewise. A percentage is null where the mean size is within the margin. Agreement between methods doesn't show that they're right.", "quantities": [{"quantity": "the reaction's energy, in eV", "methods_and_checks": ["Plane-wave PAW DFT. rev-vdW-DF2 made the structures and vibrations, from starts that learned potentials proposed, and r²SCAN+rVV10, optB88-vdW and RPBE are single points on those structures. optB88-vdW is close kin to rev-vdW-DF2, so their agreement shows little, and RPBE has no dispersion, so it binds large fragments too weakly. A star marks what is adsorbed. Each fragment is alone in its cell on a clean face, where a film that grows is crowded and rough. Energies are electronic, with no zero-point energy unless they say so. Against 9 binding energies of H, O and small molecules on Ru, Rh and Ir, derived from measurements, the mean absolute error was 0.33 eV (29% of the mean size) in rev-vdW-DF2, 0.49 (43%) in r²SCAN+rVV10, 0.33 (29%) in optB88-vdW and 0.29 (25%) in RPBE. In rev-vdW-DF2, all of them were too strong. RPBE's error is mostly that of NH₃ and two alkanes, which it binds too weakly or not at all. In rev-vdW-DF2, 7 differences between them of over 0.2 eV (0.61 on average) were 25% off, and 100% had the right sign. So rev-vdW-DF2 missed our pass mark (0.2 eV and 25%, with differences under 50% off and 85% right in sign). Trends between faces are barely tested. No measured case had a halogen, a precursor or a large ligand, or was on Mo or a compound. In all 26 whole reactions that were checked against tabulated enthalpies (of metal halides, carbonyls and RuO₄), all four methods put the way from the gaseous precursor to the film too far uphill, by a mean 1.6 to 1.9 eV a molecule (47% to 57% of the mean size). Their spread doesn't show this error, and how it's shared among the steps is unknown."], "members": [{"member": "RuAl(100)", "note": "RuCl3* is 0.34 eV higher in rev-vdW-DF2 in the lowest pose found with no bond past the usual limit.", "rev-vdW-DF2": -0.36, "r²SCAN+rVV10": -0.21, "optB88-vdW": -0.41, "RPBE": -0.26}, {"member": "RuAl(110)", "rev-vdW-DF2": 0.63, "r²SCAN+rVV10": 0.64, "optB88-vdW": 0.59, "RPBE": 0.87}]}, {"quantity": "the barrier, as the rise from the reactants to the highest of them, the top and the products, in eV"}]}